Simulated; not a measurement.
{"fragment": "CH3N(CH3)CH2CH2NCH2", "formula": "C5H12N2", "face": "NiSi(111)", "about": "Part of a network of reactions for the thermal atomic layer deposition of NiSi on itself. The slab was cut from the crystal at rev-vdW-DF2's lattice (a = 5.156, b = 3.364, c = 5.600 Å), and is 8.2 Å thick, with its lowest 57% of atoms held and Ni and Si outermost. In rev-vdW-DF2 it had the lowest surface energy, by only 1 to 3%, of 39 endings of 9 low-index faces that aren't polar, each in its smallest cell, at chemical potentials midway between those of the film's equilibria with its two neighbouring solids. In rev-vdW-DF2's tests of this slab with Cl, CO and an adatom, a finer k-mesh than the energies' moved an energy of adsorption by up to 0.01 eV (0.8%), a wider cell (where the site was the same) by 0.009 eV (0.7%), and more held layers by 0.03 eV (2.3%), where the percentages are of those energies' mean size.", "method": "Plane-wave PAW DFT. rev-vdW-DF2 made the structures and vibrations, from starts that learned potentials proposed, and r²SCAN+rVV10, optB88-vdW and RPBE are single points on those structures. optB88-vdW is close kin to rev-vdW-DF2, so their agreement shows little, and RPBE has no dispersion, so it binds large fragments too weakly. A star marks what is adsorbed. Each fragment is alone in its cell on a clean face, where a film that grows is crowded and rough. Energies are electronic, with no zero-point energy unless they say so. The slab is Ni42Si48, with its lowest 51 atoms held, in a cell of 1.16 nm² by 25 Å, with a dipole correction. Its k-mesh is 2×2 shifted for structures and 3×3 shifted for energies, which are extrapolated from a Gaussian smearing of 0.2 eV. Each energy had a search for lower electronic states. rev-vdW-DF2's also tested for a magnet, and the other methods have spin only where it found one. Free molecules and solids were relaxed in rev-vdW-DF2 too, in cells and meshes of their own, and each method has one cutoff for them and the slab. Atoms count as bonded within 1.22 times the sum of their covalent radii plus 0.1 Å, and hollows of different stacking aren't told apart. Wavenumbers are with the slab held still, so by the reduced mass the stretch of a bond to one of its atoms is too low, by up to about half where that atom is much the lighter.", "search": "The learned potential PET-MAD relaxed 112 starts, which were made by docking it at random sites. It then tried 96 changes to the lowest. Another learned potential relaxed 144 more starts. DFT relaxed 5 of the proposed structures.", "known_errors": ["Against 9 binding energies of H, O and small molecules on Ru, Rh and Ir, derived from measurements, the mean absolute error was 0.33 eV (29% of the mean size) in rev-vdW-DF2, 0.49 (43%) in r²SCAN+rVV10, 0.33 (29%) in optB88-vdW and 0.29 (25%) in RPBE. In rev-vdW-DF2, all of them were too strong. RPBE's error is mostly that of NH₃ and two alkanes, which it binds too weakly or not at all. In rev-vdW-DF2, 7 differences between them of over 0.2 eV (0.61 on average) were 25% off, and 100% had the right sign. So rev-vdW-DF2 missed our pass mark (0.2 eV and 25%, with differences under 50% off and 85% right in sign). Trends between faces are barely tested. No measured case had a halogen, a precursor or a large ligand, or was on Mo or a compound.", "A random 75 early fragments were searched again, about three times as hard and from another seed. In rev-vdW-DF2 that found a state over 0.1 eV lower (3% of a mean formation energy) in 6 of them, by at most 0.8 eV. The larger ones among them had had about 50 to 65 starts on PET-MAD, where later ones have 112."], "first_starts_that_became_something_else_on_PET-MAD": {"CH3N(CH3)CH2CH2NCH* + H*": 4}, "adsorption_energy_eV": {"reaction": "CH3N(CH3)CH2CH2NCH2(g) → CH3N(CH3)CH2CH2NCH2*", "rev-vdW-DF2": -2.78, "r²SCAN+rVV10": -3.23, "optB88-vdW": -2.78, "RPBE": -1.0, "range": "2.23 eV, 91% of their mean size (0.45 eV without RPBE)", "signs": "agree"}, "formation_energy_eV": {"reaction": "5 CH4(g) + 2 NH3(g) → CH3N(CH3)CH2CH2NCH2* + 7 H2(g)", "rev-vdW-DF2": 3.41, "r²SCAN+rVV10": 3.75, "optB88-vdW": 3.33, "RPBE": 6.21, "range": "2.88 eV, 69% of their mean size (0.42 eV without RPBE)", "signs": "agree"}, "desorption": {"about": "Whole, by detailed balance with an ideal gas, assuming that every collision sticks with no barrier, on 15 sites a nm². It may react sooner. The adsorbate's atoms vibrate harmonically on a rigid slab, with imaginary modes and those under 50 cm⁻¹ raised to that, which understates the entropy of what is loosely bound.", "°C": [200, 300, 400], "rev-vdW-DF2_zero_point_change_on_adsorbing_eV": 0.09, "free_energy_of_adsorption_at_10_Pa_eV": {"rev-vdW-DF2": [-1.13, -0.8, -0.47], "r²SCAN+rVV10": [-1.58, -1.24, -0.92], "optB88-vdW": [-1.13, -0.8, -0.47], "RPBE": [0.65, 0.98, 1.31]}, "log10_rate_constant_per_s": {"rev-vdW-DF2": [-8.1, -3.2, 0.3], "r²SCAN+rVV10": [-12.9, -7.1, -3.0], "optB88-vdW": [-8.2, -3.2, 0.3], "RPBE": [10.8, 12.5, 13.7], "range": [23.7, 19.6, 16.7], "range_without_RPBE": [4.8, 3.9, 3.3]}}, "in_rev-vdW-DF2": {"bonded": "C to 1 Si; N to 1 Si (×2)", "bonds_to_the_slab_Å": {"C1–Si(s)": [1.94], "N4–Si(s)": [1.76], "N11–Si(s)": [2.08]}, "own_bonds_Å": {"C1–N4": 1.46, "N4–C5": 1.45, "C5–C8": 1.54, "C8–N11": 1.51, "N11–C12": 1.49, "N11–C16": 1.49}, "bader_charge_e": -1.34, "bader_charges_e": {"C1": -0.27, "N4": -1.4, "C5": 0.36, "C8": 0.26, "N11": -1.09, "C12": 0.27, "C16": 0.26}, "work_function_eV": {"clean": 4.92, "with_it": 3.45}, "largest_move_of_a_slab_atom_Å": 0.35, "wavenumbers_cm-1": "80 105 129 177 190 198 233 243 291 301 321 377 442 454 465 504 577 667 765 863 923 946 994 1020 1047 1077 1086 1130 1151 1163 1196 1205 1258 1292 1331 1361 1379 1388 1404 1414 1418 1426 1428 1442 1454 2750 2791 2920 2924 2928 2947 2962 2984 3004 3006 3028 3039", "poses_and_their_eV_above_it_on_the_structures_mesh": [["C to 1 Si; N to 1 Si (×2)", 0.0], ["C to 1 Si; N to 2 Si; N to 1 Si", 0.06], ["C to 1 Si; N to 2 Si; N to 1 Si", 0.14], ["C to 1 Si; N to 1 Ni and 1 Si; N to 1 Si", 0.15], ["C to 1 Si; N to 1 Si (×2)", 0.15]], "structure_Å": "C1 0.00 0.00 1.50; H2 0.81 0.67 1.88; H3 -0.84 0.03 2.21; N4 0.47 -1.37 1.32; C5 -0.03 -2.39 2.22; H6 -0.36 -1.89 3.15; H7 -0.94 -2.87 1.80; C8 1.03 -3.44 2.59; H9 2.01 -3.12 2.21; H10 1.10 -3.53 3.69; N11 0.81 -4.85 2.09; C12 1.90 -5.68 2.68; H13 1.84 -5.62 3.78; H14 2.87 -5.29 2.34; H15 1.79 -6.72 2.34; C16 -0.49 -5.39 2.59; H17 -0.51 -5.32 3.69; H18 -1.33 -4.82 2.16; H19 -0.57 -6.44 2.28; Si(s) -0.61 0.62 -0.23; Si(s) 1.17 -1.76 -0.24; Si(s) 0.98 -5.04 0.02"}, "run_times": ["a search for a fragment's poses with the learned potential PET-MAD (109 atoms): 1,032 s on 16 vCPUs (AMD EPYC).", "relaxations with a learned potential, and not DFT (109 atoms): 30 s on one shared H100.", "rev-vdW-DF2 relaxation of a slab, 6 runs (90 to 109 atoms): 40 to 246 s each on 16 vCPUs (AMD EPYC, Intel Xeon).", "rev-vdW-DF2 single point on a slab, with a search for lower electronic states, 4 runs (90 to 109 atoms): 27 to 675 s each on 16 vCPUs (AMD EPYC, Intel Xeon).", "r²SCAN+rVV10 single point on a slab, with a search for lower electronic states, 2 runs (90 to 109 atoms): 126 to 204 s each on 16 vCPUs (AMD EPYC).", "optB88-vdW single point on a slab, with a search for lower electronic states, 2 runs (90 to 109 atoms): 44 to 106 s each on 16 vCPUs (AMD EPYC).", "RPBE single point on a slab, with a search for lower electronic states, 2 runs (90 to 109 atoms): 29 to 78 s each on 16 vCPUs (AMD EPYC).", "rev-vdW-DF2 force constants of an adsorbate by finite differences in the DFT code, 4 runs (109 atoms): 532 to 1,008 s each on 16 vCPUs (AMD EPYC)."]}